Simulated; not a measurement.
{"formula": "Mg8Pd2In3", "space_group": "Cmmm", "property": "Bader charges", "method": {"name": "r²SCAN, with Bader's analysis of the density", "program": "our DFT code", "known_error": "In our tests on over 100 crystals, our DFT code's and VASP's mean charges of an element differed by 0.01 e in the median, and by about 0.3 e at most, in perchlorates, where our DFT code's match a calculation with all the electrons."}, "notes": ["Sites are numbered by element in the order of the structure's list, and are given only where an element's atoms differ by 0.05 e or more.", "A Bader charge is not an oxidation state: in a salt it's usually smaller, and in an alloy it also counts how the atoms share the space.", "Our own script averages the atoms' charges, and gives any maximum of the density on a bond between two like atoms of a non-metal or metalloid to those atoms.", "Electrons between the atoms, as in an electride, count as an atom's unless the density has a maximum there."], "structure": {"cell": {"a": 8.528, "b": 14.157, "c": 4.74}, "sites": [["Mg", "4i", 0, 0.1786, 0], ["Mg", "4i", 0, 0.3781, 0], ["Mg", "8q", 0.2166, 0.1405, 0.5], ["Pd", "4j", 0, 0.2811, 0.5], ["In", "2c", 0.5, 0, 0.5], ["In", "4g", 0.1893, 0, 0]], "relaxed_in": "r²SCAN", "starting_structure": "a calculated one from the Alexandria database"}, "values": {"mean_charges_e": {"Mg": 1.43, "Pd": -3.3, "In": -1.62}, "charges_of_unlike_sites_e": {"Mg1": 1.4, "Mg2": 1.47, "Mg3": 1.43, "In1": -1.24, "In2": -1.81}, "mean_basin_volumes_Å3": {"Mg": 8.3, "Pd": 47.2, "In": 41.8}}, "ground_state": {"method": "r²SCAN", "program": "our DFT code", "energy_above_hull_meV_per_atom": 71, "magnetic_order": "none"}, "run_times": {"this_property": ["Our DFT code, r²SCAN single point with Bader charges (13 atoms, 324 k-points): 41 s on 16 vCPUs (Intel Xeon)."]}}